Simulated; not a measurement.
{"formula": "LaP3O9·3H2O", "space_group": "P-6", "property": "dielectric response", "method": {"name": "r²SCAN perturbation theory, at 0 K", "program": "dft"}, "notes": ["Harmonic stretches of bonds to H lie several per cent above the real ones.", "Any group that turns in the real crystal, and would add to the static permittivity, is held here in one orientation.", "The indices and the reflectance, at normal incidence, hold well below the gap and above the vibrations, and the polarisability is by Clausius and Mossotti's relation. A single permittivity is a mean over directions, and the single index and the reflectance follow from the mean electronic permittivity. The principal indices are listed lowest first, and the birefringence is their spread.", "Tensors have x along a and y in the plane of a and b, and a Born tensor is that of the atom at its site's listed position, with a row for each direction of the field. An element's sites are numbered in the structure's order.", "The listed frequencies are harmonic, at Γ and transverse, with each degenerate set given once. Stability away from Γ wasn't calculated.", "The static permittivity is for a cell that keeps its shape, so it leaves out any part from a piezoelectric strain.", "The remaining notes are on the crystal's structure and ground state.", "The gap in r²SCAN is typically 20 to 30% too narrow, by our tests."], "values": {"static_permittivity": 6.48, "electronic_permittivity": 2.53, "ionic_permittivity": 3.95, "refractive_index": 1.59, "principal_refractive_indices": [1.573, 1.573, 1.627], "birefringence": 0.054, "reflectance_below_the_gap": 0.052, "electronic_polarisability_Å3_per_formula_unit": 19.4, "static_permittivity_tensor": [[6.68, 0, 0], [0, 6.68, 0], [0, 0, 6.08]], "electronic_permittivity_tensor": [[2.47, 0, 0], [0, 2.47, 0], [0, 0, 2.65]], "born_charges_e": [{"site": "La", "mean": 4.3, "tensor": [[4.02, 0.25, 0], [-0.25, 4.02, 0], [0, 0, 4.88]]}, {"site": "H", "mean": 0.5, "tensor": [[0.47, -0.11, -0.2], [-0.07, 0.45, 0.15], [-0.16, 0.13, 0.59]]}, {"site": "P", "mean": 3.59, "tensor": [[4.05, 0.15, 0], [0.42, 3.14, 0], [0, 0, 3.58]]}, {"site": "O1", "mean": -1.01, "tensor": [[-0.92, 0.24, 0], [0.19, -1.1, 0], [0, 0, -1.01]]}, {"site": "O2", "mean": -1.72, "tensor": [[-2.99, 0.69, 0], [0.55, -1.23, 0], [0, 0, -0.94]]}, {"site": "O3", "mean": -1.65, "tensor": [[-1.49, -0.32, -0.68], [-0.31, -1.25, -0.28], [-0.54, -0.22, -2.21]]}], "infrared_active_frequencies_cm-1": [80, 108, 124, 159, 235, 266, 299, 300, 353, 408, 449, 473, 490, 576, 752, 1024, 1098, 1256, 1658, 3669, 3716], "permittivity_that_each_adds": [0.0, 0.18, 1.31, 0.73, 0.06, 0.08, 0.06, 0.05, 0.15, 0.08, 0.37, 0.07, 0.27, 0.0, 0.1, 0.23, 0.02, 0.13, 0.02, 0.01, 0.01], "other_optical_frequencies_cm-1": [66, 117, 138, 156, 210, 275, 314, 348, 363, 446, 474, 501, 599, 626, 662, 921, 1171, 1239, 1651, 3674, 3715], "highest_polar_longitudinal_frequency_cm-1": 3738}, "structure": {"cell": {"a": 6.699, "c": 6.183}, "sites": [["La", "1a", 0, 0, 0], ["H", "6l", 0.0411, 0.497, 0.1233], ["P", "3k", 0.3877, 0.2807, 0.5], ["O", "3j", 0.0335, 0.4043, 0], ["O", "3k", 0.476, 0.0988, 0.5], ["O", "6l", 0.2687, 0.2636, 0.2921]], "relaxed_in": "r²SCAN", "starting_structure": "a measured one from the Crystallography Open Database"}, "ground_state": {"method": "r²SCAN", "program": "dft", "energy_above_hull_meV_per_atom": 32, "magnetic_order": "none"}, "notes_on_the_results": {"notes": ["Of the 3.95 that the ions add to the mean permittivity, 1.31 comes from the vibration at 124 cm⁻¹ (kinetic energy 52% La, 33% O and 13% P), 0.73 from that at 159 cm⁻¹ (65% La and 26% O) and 0.37 from that at 449 cm⁻¹ (88% H). The lowest vibration that adds 0.1 or more is at 108 cm⁻¹ (92% O), and adds 0.18. The polar vibrations' mean frequency, weighted by what each adds and taken over inverse squares, is 169 cm⁻¹.", "The lowest optical vibration's kinetic energy is 87% O, and the highest one's 93% H."], "on_the_method": {"known_error": "In our tests against measurements, in r²SCAN, electronic permittivities of main-group and closed-shell compounds were typically 4% too high (65 crystals), and static ones under 20 were 4% off (85, mostly measured at room temperature), but no tested crystal was molecular or hydrogen-bonded."}}, "run_times": {"this_property": ["r²SCAN DFPT Γ-point phonons, permittivity and Born charges with their ground state (22 atoms, 4×4×4 k-mesh, further k-points of its own for the field's response): 38 s on 16 vCPUs (Intel Xeon)."]}}